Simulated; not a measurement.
{"formula": "TlYSe2", "space_group": "R-3m", "property": "orbital make-up of the electronic states", "method": {"name": "r²SCAN+rVV10, with Löwdin's projections of the states", "program": "our DFT code", "known_error": "In our tests on 61 crystals, our DFT code and VASP agreed within 0.05 eV on a centre and 1 point on a share nine times in ten, but another choice of orbitals often changes a share by 10 to 60% of itself, and typically moves a centre by 0.1 eV, or by 0.3 for an early metal's d and 0.7 for a metal's p."}, "notes": ["Our DFT code projects the states on free atoms' orbitals, made orthogonal by Löwdin's method, and our own script averages over energy, so counts and shares are approximate.", "A shell's centre is the mean energy of the middle 80% of its filled states, over all its element's atoms, and its marks are the means around their 10% and 90% points. Its count includes its share of the bonds, so a formally empty shell has one too.", "Energies are from the valence-band top, and states are counted down to −17 eV. A shell may have gaps between its marks, so its centre is a mean and needn't be a level. Weight in a distant band can pull a mark far out, and the centre too.", "The shares of the highest filled and the lowest empty state are means over any states that are degenerate with them. Those within 0.3 eV can differ, since a flatter band nearby can outweigh that state.", "The rest of the states lies in shells that aren't named, such as most elements' outer s, or in no orbital, as between the atoms. Most metals' empty p shells aren't projected on, so their neighbours' counts and shares take in part of that weight.", "The d shell of Y is wide enough to take in part of the neighbours' states, so its weight in the filled states can be too high.", "These states are calculated without spin–orbit coupling, which would split Se 4p and Tl 6p.", "The remaining notes are on the crystal's structure and ground state.", "The gap in r²SCAN+rVV10 is typically 20 to 30% too narrow, by our tests."], "structure": {"cell": {"a": 4.141, "c": 23.077}, "sites": [["Tl", "3a", 0, 0, 0], ["Y", "3b", 0, 0, 0.5], ["Se", "6c", 0, 0, 0.2354]], "relaxed_in": "r²SCAN+rVV10", "starting_structure": "a calculated one from the Materials Project"}, "values": {"filled_shells": {"Tl 6s": {"electrons_per_atom": 1.9, "centre_eV": -4.98, "lower_mark_eV": -6.4, "upper_mark_eV": -1.6}, "Tl 6p": {"electrons_per_atom": 0.9, "centre_eV": null, "lower_mark_eV": null, "upper_mark_eV": -2.3}, "Y 4d": {"electrons_per_atom": 1.8, "centre_eV": null, "lower_mark_eV": null, "upper_mark_eV": -1.8}, "Se 4p": {"electrons_per_atom": 4.7, "centre_eV": -2.69, "lower_mark_eV": -4.4, "upper_mark_eV": -1.5}}, "shares_within_0.3_eV_of_the_valence_band_top_percent": {"Se 4p": 75, "Tl 6s": 21, "Y 4d": 1, "Tl 6p": 1, "the rest": 2}, "shares_within_0.3_eV_of_the_conduction_band_bottom_percent": {"Y 4d": 57, "Tl 6p": 21, "Se 4p": 10, "Tl 6s": 1, "the rest": 11}, "shares_of_the_highest_filled_state_percent": {"Se 4p": 77, "Tl 6s": 22, "the rest": 1}, "shares_of_the_lowest_empty_state_percent": {"Y 4d": 65, "Tl 6p": 12, "Se 4p": 10, "Tl 6s": 1, "the rest": 12}}, "ground_state": {"method": "r²SCAN+rVV10", "program": "our DFT code", "energy_above_hull_meV_per_atom": 0, "magnetic_order": "none"}, "notes_on_the_results": {"notes": ["Part of Tl 6p lies far down, among the s bands, which pull its lower mark down to −12.9 eV, and can pull its centre too, which comes out at −5.02 eV, so neither is given as a value.", "Part of Y 4d lies far down, among the s bands, which pull its lower mark down to −11.6 eV, and can pull its centre too, which comes out at −3.64 eV, so neither is given as a value."]}, "run_times": {"this_property": ["Our DFT code, r²SCAN+rVV10 single point with density of states (4 atoms, 7×7×7 k-mesh, 16×16×16 k-mesh for the density of states): 13 s on 16 vCPUs (AMD EPYC)."]}}